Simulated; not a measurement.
{"series": "Light impurities in ordered Ti₂CN, between the sites", "what_changes": "the guest", "about": "These values are gathered from the members' own records, and the series may have further members that aren't given here. A pair of members is compared in the methods that have both. The methods disagree on it if two put it in opposite orders, each by more than any stated margin, and it's otherwise too close to tell if one is within that margin. Signs are counted likewise. A percentage is null where the mean size is within the margin. Agreement between methods doesn't show that they're right.", "quantities": [{"quantity": "the static solution energy from the guest's element, in eV", "methods_and_checks": ["Calculated in VASP, in an ideal crystal, at r²SCAN's structures, which began from learned potentials' searches. The other methods are single points. We found no sound measurement for this sort of guest and host, so these values are unchecked."], "members": [{"member": "H", "note": "The guest's element is taken as H₂ gas.", "r²SCAN": 1.65, "r²SCAN+rVV10": 1.62, "PBEsol": 1.41, "RPBE": 1.66}, {"member": "B", "note": "The guest's element is taken as α-rhombohedral B.", "r²SCAN": 3.75, "r²SCAN+rVV10": 3.78, "PBEsol": 3.29, "RPBE": 3.26}, {"member": "O", "note": "The guest's element is taken as O₂ gas. In its lowest form the guest has taken a host atom's site, and pushed that atom out. In the lowest interstitial at least one of the host's atoms has left its own site, which may take a high barrier. The values assume that such an atom stays near, though it may go off altogether and leave the guest with a vacancy. By the quicker settings, the guest in the undisturbed crystal lies about 1.3 eV higher, and would have a higher solution energy, a stronger binding to vacancies and perhaps a lower barrier, by up to that much. Its own record lists a doubt.", "r²SCAN": 0.73, "r²SCAN+rVV10": 0.67, "PBEsol": 0.37, "RPBE": 0.86}, {"member": "F", "note": "The guest's element is taken as F₂ gas. In its lowest form the guest has taken a host atom's site, and pushed that atom out. In the lowest interstitial at least one of the host's atoms has left its own site, which may take a high barrier. The values assume that such an atom stays near, though it may go off altogether and leave the guest with a vacancy. By the quicker settings, the guest in the undisturbed crystal lies about 1.6 eV higher, and would have a higher solution energy, a stronger binding to vacancies and perhaps a lower barrier, by up to that much. Its own record lists a doubt.", "r²SCAN": 1.08, "r²SCAN+rVV10": 1.07, "PBEsol": 0.87, "RPBE": 1.11}, {"member": "Cl", "note": "The guest's element is taken as Cl₂ gas. In its lowest form the guest has taken a host atom's site, and pushed that atom out. In the lowest interstitial at least one of the host's atoms has left its own site, which may take a high barrier. The values assume that such an atom stays near, though it may go off altogether and leave the guest with a vacancy. By the quicker settings, the guest in the undisturbed crystal lies about 4.2 eV higher, and would have a higher solution energy, a stronger binding to vacancies and perhaps a lower barrier, by up to that much. Its own record lists a doubt.", "r²SCAN": 6.64, "r²SCAN+rVV10": 6.53, "PBEsol": 5.99, "RPBE": 6.42}], "agreement": {"margin": 0.03, "all methods": {"on_each_member's_sign": {"agree": 5, "disagree": 0}, "on_each_pair's_order": {"agree": 10, "disagree": 0}}, "r²SCAN+rVV10 against r²SCAN": {"on_each_member's_sign": {"agree": 5, "disagree": 0}, "on_each_pair's_order": {"agree": 10, "disagree": 0}, "mean_difference": -0.036, "mean_absolute_difference_as_percent_of_the_mean_size": 1.7, "mean_absolute_difference_in_changes_between_members_as_percent_of_their_mean_size": 2.3}, "PBEsol against r²SCAN": {"on_each_member's_sign": {"agree": 5, "disagree": 0}, "on_each_pair's_order": {"agree": 10, "disagree": 0}, "mean_difference": -0.384, "mean_absolute_difference_as_percent_of_the_mean_size": 13.9, "mean_absolute_difference_in_changes_between_members_as_percent_of_their_mean_size": 7.6}, "RPBE against r²SCAN": {"on_each_member's_sign": {"agree": 5, "disagree": 0}, "on_each_pair's_order": {"agree": 10, "disagree": 0}, "mean_difference": -0.108, "mean_absolute_difference_as_percent_of_the_mean_size": 6.4, "mean_absolute_difference_in_changes_between_members_as_percent_of_their_mean_size": 10.3}}}, {"quantity": "the static migration barrier in the easiest direction, in eV", "methods_and_checks": [{"for": ["H"], "about": "Calculated in VASP, in an ideal crystal, at r²SCAN's structures, which began from learned potentials' searches. The other methods are single points. A check against measurements of hydrogen in compounds had too few cases for a verdict."}, {"for": ["B", "O"], "about": "Calculated in VASP, in an ideal crystal, at r²SCAN's structures, which began from learned potentials' searches. The other methods are single points. A check against measurements of B, C, N or O in compounds had too few cases for a verdict."}, {"for": ["F", "Cl"], "about": "Calculated in VASP, in an ideal crystal, at r²SCAN's structures, which began from learned potentials' searches. The other methods are single points. We found no sound measurement for this sort of guest and host, so these values are unchecked."}], "members": [{"member": "H", "note": "With vacancies in equilibrium, r²SCAN has at most about 10^-8 of the guests as interstitials at 400 °C.", "r²SCAN": 0.57, "r²SCAN+rVV10": 0.56, "PBEsol": 0.42, "RPBE": 0.53}, {"member": "B", "note": "With vacancies in equilibrium, r²SCAN has at most about 10^-20 of the guests as interstitials at 400 °C.", "r²SCAN": 1.11, "r²SCAN+rVV10": 1.13, "PBEsol": 1.32, "RPBE": 1.13}, {"member": "O", "note": "In its lowest form the guest has taken a host atom's site, and pushed that atom out. In the lowest interstitial at least one of the host's atoms has left its own site, which may take a high barrier. The values assume that such an atom stays near, though it may go off altogether and leave the guest with a vacancy. By the quicker settings, the guest in the undisturbed crystal lies about 1.3 eV higher, and would have a higher solution energy, a stronger binding to vacancies and perhaps a lower barrier, by up to that much. With vacancies in equilibrium, r²SCAN has at most about 10^-33 of the guests as interstitials at 400 °C. Its own record lists a doubt.", "r²SCAN": 1.79, "r²SCAN+rVV10": 1.77, "PBEsol": 2.11, "RPBE": 1.95}, {"member": "F", "note": "In its lowest form the guest has taken a host atom's site, and pushed that atom out. In the lowest interstitial at least one of the host's atoms has left its own site, which may take a high barrier. The values assume that such an atom stays near, though it may go off altogether and leave the guest with a vacancy. By the quicker settings, the guest in the undisturbed crystal lies about 1.6 eV higher, and would have a higher solution energy, a stronger binding to vacancies and perhaps a lower barrier, by up to that much. With vacancies in equilibrium, r²SCAN has at most about 10^-29 of the guests as interstitials at 400 °C. Its own record lists a doubt.", "r²SCAN": 2.1, "r²SCAN+rVV10": 2.1, "PBEsol": 2.72, "RPBE": 2.34}, {"member": "Cl", "note": "In its lowest form the guest has taken a host atom's site, and pushed that atom out. In the lowest interstitial at least one of the host's atoms has left its own site, which may take a high barrier. The values assume that such an atom stays near, though it may go off altogether and leave the guest with a vacancy. By the quicker settings, the guest in the undisturbed crystal lies about 4.2 eV higher, and would have a higher solution energy, a stronger binding to vacancies and perhaps a lower barrier, by up to that much. With vacancies in equilibrium, r²SCAN has at most about 10^-36 of the guests as interstitials at 400 °C. Its own record lists a doubt.", "r²SCAN": 4.28, "r²SCAN+rVV10": 4.31, "PBEsol": 4.63, "RPBE": 4.15}], "agreement": {"margin": 0.03, "all methods": {"on_each_member's_sign": {"agree": 5, "disagree": 0}, "on_each_pair's_order": {"agree": 10, "disagree": 0}}, "r²SCAN+rVV10 against r²SCAN": {"on_each_member's_sign": {"agree": 5, "disagree": 0}, "on_each_pair's_order": {"agree": 10, "disagree": 0}, "mean_difference": 0.004, "mean_absolute_difference_as_percent_of_the_mean_size": 0.8, "mean_absolute_difference_in_changes_between_members_as_percent_of_their_mean_size": 1.5}, "PBEsol against r²SCAN": {"on_each_member's_sign": {"agree": 5, "disagree": 0}, "on_each_pair's_order": {"agree": 10, "disagree": 0}, "mean_difference": 0.27, "mean_absolute_difference_as_percent_of_the_mean_size": 16.8, "mean_absolute_difference_in_changes_between_members_as_percent_of_their_mean_size": 20.0}, "RPBE against r²SCAN": {"on_each_member's_sign": {"agree": 5, "disagree": 0}, "on_each_pair's_order": {"agree": 10, "disagree": 0}, "mean_difference": 0.05, "mean_absolute_difference_as_percent_of_the_mean_size": 6.0, "mean_absolute_difference_in_changes_between_members_as_percent_of_their_mean_size": 11.2}}}, {"quantity": "log₁₀ of a lone interstitial's diffusivity in m²/s, in the fastest direction at 400 °C, by transition-state theory with the guest's own vibrations", "methods_and_checks": [{"for": ["H"], "about": "Calculated in VASP, in an ideal crystal, at r²SCAN's structures, which began from learned potentials' searches. The other methods are single points. A check against measurements of hydrogen in compounds had too few cases for a verdict."}, {"for": ["B", "O"], "about": "Calculated in VASP, in an ideal crystal, at r²SCAN's structures, which began from learned potentials' searches. The other methods are single points. A check against measurements of B, C, N or O in compounds had too few cases for a verdict."}, {"for": ["F", "Cl"], "about": "Calculated in VASP, in an ideal crystal, at r²SCAN's structures, which began from learned potentials' searches. The other methods are single points. We found no sound measurement for this sort of guest and host, so these values are unchecked."}], "members": [{"member": "H", "note": "With vacancies in equilibrium, r²SCAN has at most about 10^-8 of the guests as interstitials at 400 °C.", "r²SCAN": -9.8, "r²SCAN+rVV10": -9.7, "PBEsol": -9.1, "RPBE": -9.5}, {"member": "B", "note": "With vacancies in equilibrium, r²SCAN has at most about 10^-20 of the guests as interstitials at 400 °C.", "r²SCAN": -15.2, "r²SCAN+rVV10": -15.3, "PBEsol": -16.7, "RPBE": -15.3}, {"member": "O", "note": "In its lowest form the guest has taken a host atom's site, and pushed that atom out. In the lowest interstitial at least one of the host's atoms has left its own site, which may take a high barrier. The values assume that such an atom stays near, though it may go off altogether and leave the guest with a vacancy. By the quicker settings, the guest in the undisturbed crystal lies about 1.3 eV higher, and would have a higher solution energy, a stronger binding to vacancies and perhaps a lower barrier, by up to that much. With vacancies in equilibrium, r²SCAN has at most about 10^-33 of the guests as interstitials at 400 °C. Its own record lists a doubt.", "r²SCAN": -20.8, "r²SCAN+rVV10": -20.7, "PBEsol": -23.3, "RPBE": -22.0}, {"member": "F", "note": "In its lowest form the guest has taken a host atom's site, and pushed that atom out. In the lowest interstitial at least one of the host's atoms has left its own site, which may take a high barrier. The values assume that such an atom stays near, though it may go off altogether and leave the guest with a vacancy. By the quicker settings, the guest in the undisturbed crystal lies about 1.6 eV higher, and would have a higher solution energy, a stronger binding to vacancies and perhaps a lower barrier, by up to that much. With vacancies in equilibrium, r²SCAN has at most about 10^-29 of the guests as interstitials at 400 °C. Its own record lists a doubt.", "r²SCAN": -23.0, "r²SCAN+rVV10": -23.1, "PBEsol": -27.7, "RPBE": -24.9}, {"member": "Cl", "note": "In its lowest form the guest has taken a host atom's site, and pushed that atom out. In the lowest interstitial at least one of the host's atoms has left its own site, which may take a high barrier. The values assume that such an atom stays near, though it may go off altogether and leave the guest with a vacancy. By the quicker settings, the guest in the undisturbed crystal lies about 4.2 eV higher, and would have a higher solution energy, a stronger binding to vacancies and perhaps a lower barrier, by up to that much. With vacancies in equilibrium, r²SCAN has at most about 10^-36 of the guests as interstitials at 400 °C. Its own record lists a doubt.", "r²SCAN": -39.3, "r²SCAN+rVV10": -39.5, "PBEsol": -41.9, "RPBE": -38.3}], "agreement": {"margin": 0.3, "all methods": {"on_each_member's_sign": {"agree": 5, "disagree": 0}, "on_each_pair's_order": {"agree": 10, "disagree": 0}}, "r²SCAN+rVV10 against r²SCAN": {"on_each_member's_sign": {"agree": 5, "disagree": 0}, "on_each_pair's_order": {"agree": 10, "disagree": 0}, "mean_difference": -0.04, "mean_absolute_difference_as_percent_of_the_mean_size": 0.6, "mean_absolute_difference_in_changes_between_members_as_percent_of_their_mean_size": 1.2}, "PBEsol against r²SCAN": {"on_each_member's_sign": {"agree": 5, "disagree": 0}, "on_each_pair's_order": {"agree": 10, "disagree": 0}, "mean_difference": -2.12, "mean_absolute_difference_as_percent_of_the_mean_size": 11.1, "mean_absolute_difference_in_changes_between_members_as_percent_of_their_mean_size": 17.8}, "RPBE against r²SCAN": {"on_each_member's_sign": {"agree": 5, "disagree": 0}, "on_each_pair's_order": {"agree": 10, "disagree": 0}, "mean_difference": -0.38, "mean_absolute_difference_as_percent_of_the_mean_size": 4.2, "mean_absolute_difference_in_changes_between_members_as_percent_of_their_mean_size": 10.9}}}]}